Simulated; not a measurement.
{"guest": "Pd", "face": "C49-TiSi₂(021)", "about": "Pd in place of Ti, from the face inwards. That bears on whether it gathers at the face of a growing film of TiSi2, or is buried in it. The face was cut from the crystal with a = 3.54, b = 13.59, c = 3.57 Å, with Si outermost. By rev-vdW-DF2's static energies this ending would take up more Si even at the film's Si-poor limit, so the real face would probably be partly covered.", "method": "Plane-wave PAW DFT in VASP 6.6.1, with its usual datasets at 450 eV. rev-vdW-DF2 made the structures, from the proposals of the learned potential PET-MAD. RPBE, BEEF-vdW and r²SCAN+rVV10 are single points on those, with all lengths scaled to each one's own lattice. The face is an ideal one, in a small cell with no other defect, and energies are electronic unless they say otherwise. The slab is Ti24Si48, 11.8 Å thick with its lowest 24 atoms held, in a cell of 0.81 nm² by 25.3 Å. Its k-mesh is 2×2 shifted for structures and 4×4 shifted for energies, which are extrapolated from a Gaussian smearing of 0.2 eV, and have a dipole correction. The slab's runs have no spin, and each state was tested for a magnet from one start in rev-vdW-DF2. Against rev-vdW-DF2's, lengths are +0.8% in RPBE, -0.1% in BEEF-vdW, -0.4% in r²SCAN+rVV10. The guest is counted from solid Pd, and the atom that it replaces from solid Ti, which needn't be in equilibrium with this compound.", "search": "One Ti atom was replaced in each of 4 of its planes. At each site, PET-MAD relaxed 32 starts up to 1.5 Å off the site, and DFT the lowest one or two that stayed within 2.4 Å of it and left the other atoms on theirs. Any structure in which whole planes of the film had slid was set aside, even if lower, since these values are for the unfaulted film. The guest may be lower between the atoms, on top of the face, or where a neighbour has filled the site, none of which is sought here, and nor is any barrier.", "known_errors": ["Our check against measurements, mostly quoted ones, had only lone atoms in pure metals, with no halogen and only two on a lattice site. It added the interstitials' zero-point energies. For the deepest H's energy against the enthalpy of solution in the bulk, in 14 cases (H), rev-vdW-DF2 was off by a mean 0.11 eV (24% of their mean size), and by 21% in the changes between them, which met our mark. The first figure is 42% in RPBE, 52% in BEEF-vdW and 23% in r²SCAN+rVV10. For the face's state against the deepest, beside the enthalpy of segregation, in 15 cases (C, S, Si and H), rev-vdW-DF2 was off by a mean 0.29 eV (23% of their mean size), and by 56% in the changes between them, which missed our mark. The first figure is 25% in RPBE, 25% in BEEF-vdW and 30% in r²SCAN+rVV10. Those on a lattice site were off by 0.70 eV (50%) and 0.75 eV (79%), against measurements that we had marked beforehand as weak.", "In random samples, the differences between a case's states and tops moved by a mean 0.01 eV (1% of their mean size) and at most 0.10 eV, in 174 cases, with two more k-points each way in rev-vdW-DF2. Lone atoms' formation energies then moved by a mean 0.01 eV (1% of their mean size) and at most 0.14 eV, in 171 cases. The Bader charges' grid wasn't tested.", "Our DFT code, a second code with its own datasets, differed on the energies between states and tops by a mean 0.02 eV (1% of their mean size) and at most 0.14 eV, in 122 cases, and in r²SCAN+rVV10 by a mean 0.02 eV (1% of their mean size) and at most 0.15 eV, in 122 cases. It didn't repeat the formation energies.", "On lattice sites, a larger slab moved those differences in rev-vdW-DF2 by a mean 0.11 eV (13% of their mean size) and at most 0.53 eV, in 18 cases, and the formation energies by a mean 0.09 eV (5% of their mean size) and at most 0.59 eV, in 20 cases.", "Between the atoms, a larger slab moved those differences in rev-vdW-DF2 by a mean 0.08 eV (4% of their mean size) and at most 0.37 eV, in 9 cases, and the formation energies by a mean 0.05 eV (4% of their mean size) and at most 0.20 eV, in 9 cases.", "With three times the starts, on the same potential, 1 of 119 states and 1 of 15 tops were new or over 0.05 eV lower."], "sites": [{"site_under_the_outermost_atoms_Å": 1.0, "the_guest_lies": "in the site", "formation_energy_eV": {"rev-vdW-DF2": 1.1, "RPBE": 1.02, "BEEF-vdW": 1.15, "r²SCAN+rVV10": 1.26, "range": "0.24 eV, 21% of their mean size", "signs": "agree"}, "energy_over_that_at_4.5_Å_eV": {"rev-vdW-DF2": -1.33, "RPBE": -1.3, "BEEF-vdW": -1.39, "r²SCAN+rVV10": -1.41, "range": "0.11 eV, 8% of their mean size", "signs": "agree"}, "in_rev-vdW-DF2": {"move_off_the_site_Å": 0.39, "height_over_the_clean_face's_outermost_atoms_Å": -1.34, "nearest_neighbours_Å": {"Si": [2.42, 2.5, 2.5, 2.59, 2.59, 2.69, 2.71, 2.71]}, "bader_charge_e": -0.72, "largest_move_of_a_film_atom_Å": 0.33, "it_and_its_neighbours_Å": "Pd 0.00 0.00 -1.34; Si -0.60 0.42 -3.64; Si -2.38 -0.55 -1.87; Si -0.32 2.42 -1.87; Si 2.37 0.46 -2.27; Si 0.41 -2.38 -2.27; Si -2.03 1.40 -0.26; Si 0.60 -2.23 0.08; Si 2.30 0.23 0.08"}}, {"site_under_the_outermost_atoms_Å": 1.3, "the_guest_lies": "beside or over the vacancy, rather than in it", "formation_energy_eV": {"rev-vdW-DF2": 1.46, "RPBE": 1.24, "BEEF-vdW": 1.45, "r²SCAN+rVV10": 1.61, "range": "0.37 eV, 26% of their mean size", "signs": "agree"}, "energy_over_that_at_4.5_Å_eV": {"rev-vdW-DF2": -0.97, "RPBE": -1.07, "BEEF-vdW": -1.09, "r²SCAN+rVV10": -1.06, "range": "0.12 eV, 11% of their mean size", "signs": "agree"}, "in_rev-vdW-DF2": {"move_off_the_site_Å": 1.28, "height_over_the_clean_face's_outermost_atoms_Å": -0.23, "nearest_neighbours_Å": {"Si": [2.39, 2.45, 2.5, 2.6, 2.78]}, "bader_charge_e": -0.63, "largest_move_of_a_film_atom_Å": 0.91, "it_and_its_neighbours_Å": "Pd 0.00 0.00 -0.23; Si -2.30 -0.41 0.25; Si 1.09 -2.19 -0.20; Si 2.24 1.04 -0.61; Si 0.30 2.58 0.00; Si -1.97 0.01 -2.18"}}, {"site_under_the_outermost_atoms_Å": 4.2, "the_guest_lies": "in the site", "formation_energy_eV": {"rev-vdW-DF2": 2.53, "RPBE": 2.42, "BEEF-vdW": 2.61, "r²SCAN+rVV10": 2.81, "range": "0.39 eV, 15% of their mean size", "signs": "agree"}, "energy_over_that_at_4.5_Å_eV": {"rev-vdW-DF2": 0.1, "RPBE": 0.11, "BEEF-vdW": 0.07, "r²SCAN+rVV10": 0.13, "range": "0.06 eV, 59% of their mean size", "signs": "agree"}, "in_rev-vdW-DF2": {"move_off_the_site_Å": 0.34, "height_over_the_clean_face's_outermost_atoms_Å": -4.5, "nearest_neighbours_Å": {"Si": [2.45, 2.52, 2.52, 2.57, 2.57, 2.7, 2.76, 2.76]}, "bader_charge_e": -0.65, "largest_move_of_a_film_atom_Å": 0.13, "it_and_its_neighbours_Å": "Pd 0.00 0.00 -4.50; Si -0.70 0.49 -6.79; Si 0.23 -2.34 -5.40; Si 2.27 0.61 -5.40; Si -2.44 -0.54 -5.11; Si -0.36 2.47 -5.11; Si -2.04 1.41 -3.43; Si -1.08 -1.35 -2.35; Si 0.88 1.49 -2.35"}}, {"site_under_the_outermost_atoms_Å": 4.5, "the_guest_lies": "in the site", "formation_energy_eV": {"rev-vdW-DF2": 2.42, "RPBE": 2.31, "BEEF-vdW": 2.54, "r²SCAN+rVV10": 2.67, "range": "0.36 eV, 14% of their mean size", "signs": "agree"}, "in_rev-vdW-DF2": {"move_off_the_site_Å": 0.61, "height_over_the_clean_face's_outermost_atoms_Å": -3.86, "nearest_neighbours_Å": {"Si": [2.44, 2.44, 2.49, 2.52, 2.52, 2.73, 2.97, 2.97]}, "bader_charge_e": -0.71, "largest_move_of_a_film_atom_Å": 0.35, "it_and_its_neighbours_Å": "Pd 0.00 0.00 -3.86; Si -2.22 -0.67 -3.10; Si -0.15 2.31 -3.10; Si 0.63 -0.44 -1.49; Si 0.35 -2.46 -3.43; Si 2.43 0.54 -3.43; Si 1.99 -1.38 -5.10; Si -0.79 -1.52 -6.29; Si 1.14 1.28 -6.29"}}], "run_times": ["rev-vdW-DF2 single points on a crystal at several volumes in VASP, 3 runs (1 to 6 atoms): 374 to 1,139 s each on 16 vCPUs (AMD EPYC).", "RPBE single points on a crystal at several volumes in VASP, 3 runs (1 to 6 atoms): 25 to 303 s each on 16 vCPUs (AMD EPYC, Intel Xeon).", "BEEF-vdW single points on a crystal at several volumes in VASP, 3 runs (1 to 6 atoms): 225 to 1,017 s each on 16 vCPUs (AMD EPYC, Intel Xeon).", "r²SCAN+rVV10 single points on a crystal at several volumes in VASP, 3 runs (1 to 6 atoms): 84 to 1,072 s each on 16 vCPUs (AMD EPYC).", "a search with the learned potential PET-MAD, 5 runs (72 atoms): 45 to 84 s each on 16 vCPUs (AMD EPYC, Intel Xeon).", "rev-vdW-DF2 relaxation of a slab in VASP, with the learned potential PET-MAD choosing the steps, 8 runs (72 atoms): 431 to 1,209 s each on 16 vCPUs (AMD EPYC, Intel Xeon).", "rev-vdW-DF2 single point on a slab in VASP, with Bader's charges by critic2, 5 runs (72 atoms): 663 to 2,092 s each on 16 vCPUs (AMD EPYC, Intel Xeon).", "RPBE, BEEF-vdW and r²SCAN+rVV10 single points on a slab in VASP, 5 runs (72 atoms): 2,856 to 5,365 s each on 16 vCPUs (AMD EPYC, Intel Xeon).", "rev-vdW-DF2 test for spin in VASP, 5 runs (72 atoms): 777 to 1,174 s each on 16 vCPUs (AMD EPYC, Intel Xeon)."]}